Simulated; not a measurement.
{"formula": "Ba2TiAs2", "space_group": "Ibam", "property": "altermagnetism and spin splitting", "method": {"name": "r²SCAN+rVV10", "program": "dft", "known_error": "Its classing of a given order agreed with a second analysis for all 137 antiferromagnets in our tests, so it is as sure as the calculated order and structure."}, "notes": ["In the calculated order, spins are parallel out to 6.42 Å, and opposed in all of the Ti–Ti pairs at 7.06 Å and in half at 7.58 Å. The real crystal's pattern can be another.", "The remaining notes are on the crystal's structure and ground state.", "r²SCAN+rVV10 can give a metal moments that are too large, or that the real one lacks, and can choose the wrong order."], "values": {"is_altermagnet": false, "largest_spin_moment_within_a_sphere_μB": 0.56}, "structure": {"cell": {"a": 7.061, "b": 13.414, "c": 6.418}, "sites": [["Ba", "8j", 0.1766, 0.3535, 0], ["Ti", "4a", 0, 0, 0.25], ["As", "8j", 0.2015, 0.1045, 0]], "relaxed_in": "r²SCAN+rVV10", "starting_structure": "a calculated one from the Alexandria database"}, "ground_state": {"method": "r²SCAN+rVV10", "program": "dft", "energy_above_hull_meV_per_atom": 92, "magnetic_order": "antiferromagnetic"}, "notes_on_the_results": {"notes": ["It isn't an altermagnet, since a translation takes one spin's atoms to the other's, which makes the two spins' bands the same at every k-point. None of the orders that were searched is one."]}}